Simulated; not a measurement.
{"formula": "YRu4Sn6", "space_group": "I-42m", "property": "surface energy and work function", "of": {"face": "(1 0 1)", "termination": "half a plane of YSn, with Sn at 0.67 Å beneath it as cut"}, "method": {"name": "r²SCAN on a slab", "program": "dft", "known_error": "In our r²SCAN tests, work functions were 0.2 eV too low on average and up to 0.7 (37 faces of 16 crystals), and five elements' mean surface energies within 21% of measurement; compounds' are untested."}, "notes": ["The surface stress is rough: in our test on one face of a metal, it went from 0.8 to 1.9 N/m with the mesh and the thickness.", "The cut leaves half of one plane on each side, and a face that ends in a whole plane can have very different values.", "The cut breaks 12.2 Y–Sn (3.34 to 3.75 Å), 9.7 Ru–Sn (2.58 to 2.65 Å), 4.9 Sn–Sn (3.24 Å) and 4.9 Y–Ru (3.25 Å) bonds per nm², for the two new faces together.", "The slab is bare and stoichiometric. A learned potential (PET-OMat) chose its cut and starting positions, from which r²SCAN relaxed it, with its middle held. A reconstruction may have been missed, and no other thickness was tried.", "The values leave out spin–orbit coupling."], "values": {"surface_energy_J_per_m2": 1.54, "work_function_eV": 4.17, "tensile_surface_stress_averaged_over_directions_N_per_m": 0.7, "outer_atoms_move_out_from_slab_middle_A": {"Sn": -0.07, "Y": -0.53}}, "structure": {"cell": {"a": 6.865, "c": 9.802}, "sites": [["Y", "2a", 0, 0, 0], ["Ru", "8i", 0.1743, 0.1743, 0.4227], ["Sn", "4c", 0, 0.5, 0], ["Sn", "8i", 0.1743, 0.1743, 0.7063]], "relaxed_in": "r²SCAN", "starting_structure": "a calculated one from the Materials Project", "slab": {"atoms": 44, "thickness_A": 11.2, "surface_cell": {"a": 6.87, "b": 11.97, "gamma": 90.0}}}, "ground_state": {"method": "r²SCAN", "program": "dft", "energy_above_hull_meV_per_atom": 0, "magnetic_order": "none"}, "notes_on_the_results": {"notes": ["Another cut of this face gives 1.53 J/m², as the mean of its two sides."]}, "run_times": {"this_property": ["The learned potential PET-OMat, first guess at the structure, which DFT may not use (11 atoms): 11 s on 4 vCPUs (Intel Xeon).", "The learned potential PET-OMat, screening and relaxations of candidate slabs, 3 runs (at most 112 atoms): from 55 s (1 face) to 6.8 min (12 faces) on 16 vCPUs (AMD EPYC), summing to 8.7 min.", "r²SCAN relaxation in a fixed cell, 5 runs (cell with vacuum): from 83 s (33 atoms, 36 k-points, 8 steps) to 5.0 min (44 atoms, 24 k-points, 7 steps) on 16 vCPUs (AMD EPYC), summing to 14 min.", "r²SCAN single point, 10 runs: from 42 s (33 atoms, 64 k-points, cell with vacuum) to 3.3 min (22 atoms, 480 k-points) on 16 vCPUs (AMD EPYC), summing to 18 min.", "Together these used 11 vCPU-hours.", "These runs were for 5 cuts of its faces together."]}}